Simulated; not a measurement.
{"formula": "TeS7Br2", "space_group": "Pnma", "property": "refractive index and optical absorption", "method": {"name": "r²SCAN+rVV10 by independent particles, moved to HSE06's gap, without excitons, local fields, phonons or spin–orbit coupling", "program": "dft", "known_error": "In our tests on three crystals of molecules or rare-gas atoms the refractive index was 6 to 9% too high, partly because their relaxed cells are denser than the measured ones."}, "notes": ["Local fields, which are strong in a molecule or a molecular ion, would lower the index most along its bonds, and can halve the birefringence. If p, d or f levels of Te form a band edge, spin–orbit coupling mixes them, which can brighten a weak or forbidden transition, though not one that parity forbids.", "The onsets rest on HSE06's gap, which is too narrow in such crystals, and leave out excitons, which lower a real edge and so take back much of that error, or reverse it. In our two tests, that gap lay 0.3 and 0.4 eV above the measured edge of absorption.", "Coordinates of k are in the reciprocal axes of the conventional cell.", "The remaining notes are on the crystal's structure and ground state.", "In a crystal of molecules, the gap in r²SCAN+rVV10 was typically 35 to 45% narrower than by G₀W₀ in our tests."], "caution": "Some of these results are doubtful; see the notes after them.", "structure": {"cell": {"a": 9.39, "b": 8.853, "c": 13.443}, "sites": [["Te", "4c", 0.1888, 0.25, 0.0947], ["S", "4c", 0.2399, 0.25, 0.7287], ["S", "8d", 0.1491, 0.5652, 0.2792], ["S", "8d", 0.1725, 0.535, 0.5234], ["S", "8d", 0.2391, 0.5354, 0.8955], ["Br", "4c", 0.0011, 0.25, 0.9546], ["Br", "4c", 0.4254, 0.25, 0.2107]], "relaxed_in": "r²SCAN+rVV10", "starting_structure": "a calculated one from the Materials Project"}, "values": {"refractive_index_at_long_wavelengths": 2.43, "electronic_permittivity": 5.91, "refractive_index_at_589_nm": 2.65, "refractive_index_at_589_nm_by_polarisation": {"along a": 2.45, "along b": 2.61, "along c": 2.88}, "birefringence_at_long_wavelengths": 0.339, "birefringence_at_589_nm": 0.43, "abbe_number": 7.3, "onset_of_direct_absorption_at_1_per_μm_eV": 2.94, "onset_above_band_gap_eV": 0.01, "onset_of_direct_absorption_at_10_per_μm_eV": 3.16, "direct_absorption_at_589_nm_per_μm": 0, "efficiency_of_an_ideal_solar_cell_0.5_μm_thick_by_direct_absorption_percent": 5.2}, "ground_state": {"method": "r²SCAN+rVV10", "program": "dft", "energy_above_hull_meV_per_atom": 0, "magnetic_order": "none"}, "notes_on_the_results": {"notes": ["Every transition is moved up by 0.63 eV, which makes the least direct gap 2.94 eV, as in HSE06. That is also its band gap, to within 0.02 eV.", "The transition across r²SCAN+rVV10's least direct gap, at a point near k = (0.33, 0, 0), is weak: its Kane energy 2|p|²/m is 0.17 eV, as a mean over polarisations (0.11 along a, 0.00 along b and 0.39 along c). That is summed over the 2 transitions within about 0.03 eV of the lowest. The first transition at that point whose mean Kane energy is 1 eV or more lies 0.39 eV higher.", "The polarisations' onsets lie close together: their spread, from where one reaches 1 per μm to where all do, is 0.05 eV.", "Up to 10 eV, the mean ε₂, smoothed by 0.1 eV, has peaks of 8.8 at 3.6 eV, 7.7 at 4.6 eV and 6.9 at 5.5 eV.", "Sunlight (AM1.5G) offers 2.3 mA/cm² above the band gap of 2.93 eV, of which a film 500 nm thick on a mirror, with no reflection at its front, absorbs 2.2. With only the radiative loss of a perfect absorber with that gap, a film's efficiency would be 5.2%.", "Spin–orbit coupling, which is left out, narrows the least direct gap by 0.07 eV, and may move the onsets by as much.", "The remaining notes are on the crystal's structure and ground state.", "Learned potentials relaxed some other structures of this formula and put them higher, and DFT didn't calculate them, so one may still be lower."]}, "run_times": {"this_property": ["HSE06 single point with band energies (40 atoms, 4 k-points, bands at 6 k-points): 36 s on 32 vCPUs (Intel Xeon).", "r²SCAN+rVV10 single point with independent-particle optics (40 atoms, 24 k-points, 342 bands, k·p interpolation between the k-points): 92 s on 16 vCPUs (Intel Xeon).", "r²SCAN+rVV10 single point with independent-particle optics (40 atoms, 24 k-points, 1 k-point for the optics, 72 empty bands): 47 s on 16 vCPUs (Intel Xeon).", "Together these used 56 vCPU-minutes."]}}